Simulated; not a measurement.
{"formula": "MgHf2MnIr2Al2", "space_group": "P-4m2", "property": "relaxed structure and formation energy", "method": {"name": "r²SCAN", "program": "dft", "known_error": "On magnetic metals in our tests, it missed measured formation enthalpies by 0.08 eV per atom and volumes by 2% on average. Its competing phases and elements may have used any of our builds. Put on one zero, their energies agreed within 0.13 meV per atom in nine of ten, but about one magnetic run in fifty ended in another state."}, "notes": ["A learned potential took the relaxation's first steps, and DFT finished it. No distortion of lower symmetry was looked for, except any that an order of spins or orbitals brings, so the crystal may be unstable against one.", "The values with spin–orbit coupling rest on a further run, with no atom moved and the spins started along c. All the others leave it out.", "The hull is built from a list of measured and predicted phases of these elements, in the same method. Most of those were relaxed by a learned potential and then loosely by DFT, which in a few left the potential's cell as it was.", "In our tests the cohesive energies of 22 transition metals missed by 0.4 eV per atom on average, and a compound carries its elements' errors in proportion.", "The states at the Fermi level are averaged over about 0.1 eV.", "A label such as Ir1 counts that element's sites, in the structure's order.", "Our list of phases has no other structure of this formula, so none was compared.", "r²SCAN can give a metal moments that are too large, or that the real one lacks, and can choose the wrong order."], "values": {"formation_energy_eV_per_atom": -0.705, "energy_above_hull_meV_per_atom": 60, "cohesive_energy_eV_per_atom": 5.59, "band_gap_eV": 0.0, "states_at_fermi_level_per_eV_per_atom": 0.17, "unenhanced_sommerfeld_coefficient_mJ_per_K2_per_mol_of_atoms": 0.4, "density_g_per_cm3": 11.29, "volume_Å3_per_atom": 16.09, "magnetic_order": "antiferromagnetic", "kind_of_order_is_decided_in_this_method": true, "net_moment_μB_per_formula_unit": 0.0, "formation_energy_with_spin_orbit_eV_per_atom": -0.708, "band_gap_with_spin_orbit_eV": 0.0, "states_at_fermi_level_with_spin_orbit_per_eV_per_atom": 0.17, "dimensions_of_bonding": 3, "is_polar": false, "nearest_neighbours_Å": {"Ir–Al": 2.73, "Mn–Al": 2.73, "Hf–Ir": 2.74, "Hf–Mn": 2.74, "Mg–Hf": 2.77}, "neighbours": {"Mg": "4 Hf at 2.77 Å, 4 Al at 2.78 Å and 6 Ir (2 at 3.17 and 4 at 3.19 Å)", "Hf": "2 Mn at 2.74 Å, 4 Ir (2 at 2.74 and 2 at 2.77 Å), 2 Mg at 2.77 Å and 6 Al (1 at 3.10, 4 at 3.19 and 1 at 3.23 Å)", "Mn": "4 Al at 2.73 Å, 4 Hf at 2.74 Å and 6 Ir (2 at 3.17 and 4 at 3.19 Å)", "Ir1": "4 Hf at 2.77 Å, 4 Al at 2.78 Å, 2 Mn at 3.17 Å and 4 Mg at 3.19 Å", "Ir2": "4 Al at 2.73 Å, 4 Hf at 2.74 Å, 2 Mg at 3.17 Å and 4 Mn at 3.19 Å", "Al": "2 Mn at 2.73 Å, 4 Ir (2 at 2.73 and 2 at 2.78 Å), 2 Mg at 2.78 Å and 6 Hf (1 at 3.10, 4 at 3.19 and 1 at 3.23 Å)"}, "lowest_mixture_of_other_formulas": [{"formula": "HfIrAl", "space_group": "Pnma", "share_of_atoms": 0.75, "formation_energy_eV_per_atom": -1.016, "structure_is_from": "OQMD"}, {"formula": "MgMn", "space_group": "Fd-3m", "share_of_atoms": 0.25, "formation_energy_eV_per_atom": -0.008, "structure_is_by_analogy": true}], "energy_above_that_mixture_meV_per_atom": 60}, "structure": {"cell": {"a": 4.507, "c": 6.335}, "sites": [["Mg", "1a", 0, 0, 0], ["Hf", "2g", 0, 0.5, 0.2548], ["Mn", "1c", 0.5, 0.5, 0.5], ["Ir", "1b", 0.5, 0.5, 0], ["Ir", "1d", 0, 0, 0.5], ["Al", "2g", 0, 0.5, 0.7442]], "relaxed_in": "r²SCAN", "before_relaxation": {"source": "a calculated one from the Open Quantum Materials Database", "space_group": "P-4m2", "cell": {"a": 4.428, "c": 6.432}, "sites": [["Mg", "1a", 0, 0, 0], ["Hf", "2g", 0, 0.5, 0.2646], ["Mn", "1c", 0.5, 0.5, 0.5], ["Ir", "1b", 0.5, 0.5, 0], ["Ir", "1d", 0, 0, 0.5], ["Al", "2g", 0, 0.5, 0.7367]]}}, "notes_on_the_results": {"notes": ["The formation energy is relative to hcp Mg, hcp Hf, antiferromagnetic δ-Mn (lower in r²SCAN than its usual form), fcc Ir and fcc Al.", "It has no gap, as the valence and conduction bands overlap, by at least 0.35 eV.", "With spin–orbit coupling it has no gap, as the valence and conduction bands overlap by at least 0.31 eV. Without it there is none, as they overlap by at least 0.35 eV. The two overlaps come from different k-points, so a change in them needn't all be the coupling's."]}, "run_times": {"relaxation_and_ground_state": ["The learned potential PET-OMat, first guess at the structure, which DFT may not use (8 atoms): 8 s on 4 vCPUs (Intel Xeon).", "r²SCAN single point, 6 runs (spin-polarised): from 14 s (8 atoms, 72 k-points) to 61 s (8 atoms, 640 k-points) on 4 vCPUs (Intel Xeon), summing to 4.3 min.", "r²SCAN single point, 3 runs (16 atoms, spin-polarised): from 23 s (128 k-points, light settings) to 44 s (360 k-points) on 16 vCPUs (Intel Xeon), summing to 94 s.", "r²SCAN relaxation, 2 runs (spin-polarised): 21 s (8 atoms, 294 k-points, 5 steps) and 37 s (16 atoms, 128 k-points, 4 steps) on 16 vCPUs (Intel Xeon).", "r²SCAN single point with band energies, 3 runs (16 atoms, 360 k-points, spin-polarised): from 54 s (bands at 16 k-points) to 2.7 min (bands at 283 k-points) on 16 vCPUs (Intel Xeon), summing to 4.7 min.", "r²SCAN single point with density of states (16 atoms, 5×5×5 k-mesh, 10×10×10 k-mesh for the density of states, spin-polarised): 42 s on 16 vCPUs (Intel Xeon).", "r²SCAN+SOC single point with density of states (16 atoms, 5×5×5 k-mesh, 10×10×10 k-mesh for the density of states): 2.2 min on 16 vCPUs (Intel Xeon).", "r²SCAN+SOC single point with band energies (16 atoms, 5×5×5 k-mesh, bands at 12 k-points): 65 s on 16 vCPUs (Intel Xeon).", "Together these used 3.3 vCPU-hours."]}}